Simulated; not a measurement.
{"formula": "Ba2H3Cl", "space_group": "P-3m1", "property": "orbital make-up of the electronic states", "method": {"name": "r²SCAN, with Löwdin's projections of the states", "program": "our DFT code", "known_error": "In our tests on 61 crystals, our DFT code and VASP agreed within 0.05 eV on a centre and 1 point on a share nine times in ten, but another choice of orbitals often changes a share by 10 to 60% of itself, and typically moves a centre by 0.1 eV, or by 0.3 for an early metal's d and 0.7 for a metal's p."}, "notes": ["Our DFT code projects the states on free atoms' orbitals, made orthogonal by Löwdin's method, and our own script averages over energy, so counts and shares are approximate.", "A shell's centre is the mean energy of the middle 80% of its filled states, over all its element's atoms, and its marks are the means around their 10% and 90% points. Its count includes its share of the bonds, so a formally empty shell has one too.", "Energies are from the valence-band top, and states are counted down to −12 eV, or −17 for Ba 5p and Cl 3p. A shell may have gaps between its marks, so its centre is a mean and needn't be a level. Weight in a distant band can pull a mark far out, and the centre too.", "The shares of the highest filled and the lowest empty state are means over any states that are degenerate with them. Those within 0.3 eV can differ, since a flatter band nearby can outweigh that state.", "The rest of the states lies in shells that aren't named, such as most elements' outer s, or in no orbital, as between the atoms. Most metals' empty p shells aren't projected on, so their neighbours' counts and shares take in part of that weight.", "The empty d shell of Ba is projected on for the shares, and not for the counts.", "The d shell of Ba is wide enough to take in part of the neighbours' states, so its weight in the filled states can be too high.", "These states are calculated without spin–orbit coupling, which would split Ba 5p.", "The remaining notes are on the crystal's structure and ground state.", "The gap in r²SCAN is typically 20 to 30% too narrow, by our tests."], "values": {"filled_shells": {"Ba 5p": {"electrons_per_atom": 6.0, "centre_eV": -12.69, "lower_mark_eV": -13.1, "upper_mark_eV": -12.4}, "H 1s": {"electrons_per_atom": 1.6, "centre_eV": -1.96, "lower_mark_eV": -2.6, "upper_mark_eV": -1.1}, "Cl 3p": {"electrons_per_atom": 5.8, "centre_eV": -4.37, "lower_mark_eV": -4.6, "upper_mark_eV": -4.1}}, "shares_within_0.3_eV_of_the_valence_band_top_percent": {"H 1s": 88, "Ba 5d": 8, "the rest": 4}, "shares_within_0.3_eV_of_the_conduction_band_bottom_percent": {"Ba 5d": 88, "Cl 3p": 1, "the rest": 11}, "shares_of_the_highest_filled_state_percent": {"H 1s": 95, "Ba 5d": 1, "the rest": 4}, "shares_of_the_lowest_empty_state_percent": {"Ba 5d": 90, "the rest": 10}}, "structure": {"cell": {"a": 4.427, "c": 7.289}, "sites": [["Ba", "2d", "1/3", "2/3", 0.2064], ["H", "1a", 0, 0, 0], ["H", "2d", "1/3", "2/3", 0.8407], ["Cl", "1b", 0, 0, 0.5]], "relaxed_in": "r²SCAN", "starting_structure": "a calculated one, made by putting other elements into a structure from the Materials Project or the Crystallography Open Database and relaxing it with the learned potential PET-OMat"}, "ground_state": {"method": "r²SCAN", "program": "our DFT code", "energy_above_hull_meV_per_atom": 3, "magnetic_order": "none"}, "notes_on_the_results": {"notes": ["The highest energy at which Ba 5p holds most of the states is −12.39 eV, and the next band begins 7.50 eV above that."]}, "run_times": {"this_property": ["Our DFT code, r²SCAN single point with density of states, 2 runs (6 atoms, 196 k-points, 1,800-point k-mesh for the density of states): 33 to 43 s each on 4 vCPUs (Intel Xeon).", "Of these, the runs added for the analysis of the shells (methods run: r²SCAN) used 2.2 vCPU-minutes.", "Of these, the runs added for the analysis of the band edges (methods run: r²SCAN) used 2.9 vCPU-minutes.", "A calculation may also rest on runs that weren't added for it."]}}